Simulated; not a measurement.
{"formula": "C13H8O3S", "space_group": "C2/c", "property": "orbital make-up of the electronic states", "method": {"name": "r²SCAN+rVV10, with Löwdin's projections of the states", "program": "our DFT code", "known_error": "In our tests on 61 crystals, our DFT code and VASP agreed within 0.05 eV on a centre and 1 point on a share nine times in ten, but another choice of orbitals often changes a share by 10 to 60% of itself, and typically moves a centre by 0.1 eV, or by 0.3 for an early metal's d and 0.7 for a metal's p."}, "notes": ["Our DFT code projects the states on free atoms' orbitals, made orthogonal by Löwdin's method, and our own script averages over energy, so counts and shares are approximate.", "A shell's centre is the mean energy of the middle 80% of its filled states, over all its element's atoms, and its marks are the means around their 10% and 90% points. Its count includes its share of the bonds, so a formally empty shell has one too.", "Energies are from the valence-band top, and states are counted down to −12 eV. A shell may have gaps between its marks, so its centre is a mean and needn't be a level. Weight in a distant band can pull a mark far out, and the centre too.", "The shares of the highest filled and the lowest empty state are means over any states that are degenerate with them. Those within 0.3 eV can differ, since a flatter band nearby can outweigh that state.", "The rest of the states lies in shells that aren't named, such as most elements' outer s, or in no orbital, as between the atoms.", "The remaining notes are on the crystal's structure and ground state.", "In a crystal of molecules, the gap in r²SCAN+rVV10 was typically 35 to 45% narrower than by G₀W₀ in our tests."], "caution": "Some of these results are doubtful; see the notes after them.", "structure": {"cell": {"a": 9.659, "b": 12.862, "c": 8.049, "beta": 105.42}, "sites": [["C", "4e", 0, 0.0485, 0.25], ["C", "8f", 0.1146, 0.0092, 0.6971], ["C", "8f", 0.1278, 0.1176, 0.7015], ["C", "8f", 0.1548, 0.3918, 0.3887], ["C", "8f", 0.1679, 0.5003, 0.8979], ["C", "8f", 0.2185, 0.0484, 0.1449], ["C", "8f", 0.2427, 0.167, 0.6613], ["H", "8f", 0.0661, 0.3525, 0.4209], ["H", "8f", 0.0896, 0.4532, 0.938], ["H", "8f", 0.2069, 0.132, 0.1357], ["H", "8f", 0.2528, 0.2508, 0.6681], ["O", "4e", 0, 0.1436, 0.25], ["O", "8f", 0.0676, 0.2602, 0.9031], ["S", "4e", 0, 0.7988, 0.25]], "relaxed_in": "r²SCAN+rVV10", "starting_structure": "a measured one from the Crystallography Open Database"}, "values": {"filled_shells": {"C 2p": {"electrons_per_atom": 2.8, "centre_eV": -4.33, "lower_mark_eV": -9.4, "upper_mark_eV": -0.5}, "H 1s": {"electrons_per_atom": 0.7, "centre_eV": -5.2, "lower_mark_eV": -9.5, "upper_mark_eV": -2.6}, "O 2p": {"electrons_per_atom": 4.7, "centre_eV": -2.85, "lower_mark_eV": -6.2, "upper_mark_eV": -0.3}, "S 3p": {"electrons_per_atom": 1.8, "centre_eV": -6.88, "lower_mark_eV": -10.9, "upper_mark_eV": -4.0}}, "shares_within_0.3_eV_of_the_valence_band_top_percent": {"C 2p": 54, "O 2p": 42, "the rest": 3}, "shares_within_0.3_eV_of_the_conduction_band_bottom_percent": {"C 2p": 73, "O 2p": 23, "S 3p": 1, "the rest": 3}, "shares_of_the_highest_filled_state_percent": {"O 2p": 70, "C 2p": 24, "H 1s": 1, "the rest": 5}, "shares_of_the_lowest_empty_state_percent": {"C 2p": 72, "O 2p": 23, "S 3p": 1, "the rest": 3}}, "ground_state": {"method": "r²SCAN+rVV10", "program": "our DFT code", "energy_above_hull_meV_per_atom": 260, "magnetic_order": "none"}, "notes_on_the_results": {"notes": ["What a shell has below the lowest energy that is counted, as in the 2s bands of N, O and F, is left out, so its count can be short. That limit may run through a band here, so the marks and centres of S 3p may depend on it.", "The remaining notes are on the crystal's structure and ground state.", "Its volume ends 5% smaller than in the measured structure from which it began. The calculation leaves out thermal and zero-point expansion."]}, "run_times": {"this_property": ["Our DFT code, r²SCAN+rVV10 single point with density of states (50 atoms, 4×4×4 k-mesh, 448-point k-mesh for the density of states): 82 s on 16 vCPUs (AMD EPYC)."]}}